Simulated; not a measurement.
{"formula": "CsAgUSe3", "space_group": "Cmcm", "property": "band gap", "method": {"name": "HSE06, without phonons or spin–orbit coupling", "program": "dft", "known_error": "We have no test on such magnets, and in our tests on four magnetic dioxides of actinides HSE06 missed the measured gap by 0.3 eV on average."}, "notes": ["The least direct gap is taken within one spin.", "HSE06 with spin–orbit coupling isn't set up here for magnets.", "Spin–orbit coupling, which is left out, splits a partly filled f shell, and may change this gap markedly.", "Coordinates of k are in the reciprocal axes of the conventional cell.", "The remaining notes are on the crystal's structure and ground state.", "A partly filled 5f shell has several states in r²SCAN, and a calculation can end in one that is up to 0.1 eV per atom above the lowest, with another gap and another ranking of the magnetic orders.", "The ground state's moments on uranium are the spins alone, without the orbital moments that spin–orbit coupling brings. The real moments on uranium, and their order, may be quite different, or they may vanish.", "r²SCAN puts the filled 5f levels of uranium too high and the empty ones too low, so the real gap may be much wider than r²SCAN's.", "The ground state's two gaps alone don't show whether spin–orbit coupling has inverted the bands.", "r²SCAN+rVV10 can choose the wrong magnetic order, or give one to a crystal that really has none."], "caution": "The crystal's structure or ground state is in some doubt; see the notes after the results.", "values": {"band_gap_eV": 1.87, "gap_type": "indirect", "valence_top_at": "Γ", "conduction_bottom_at": "zone-boundary point k = (0.5, 0.5, 0.5)", "least_direct_gap_eV": 2.04, "least_direct_gap_at": "zone-boundary point k = (0, 1, 0)", "band_gap_with_spin_orbit_eV": null}, "structure": {"cell": {"a": 4.271, "b": 15.541, "c": 10.872}, "sites": [["Cs", "4c", 0, 0.2546, 0.25], ["Ag", "4c", 0, 0.5423, 0.25], ["U", "4a", 0, 0, 0], ["Se", "4c", 0, 0.9407, 0.25], ["Se", "8f", 0, 0.3795, 0.5392]], "relaxed_in": "r²SCAN+rVV10", "starting_structure": "a measured one from the Crystallography Open Database"}, "ground_state": {"method": "r²SCAN+rVV10", "program": "dft", "energy_above_hull_meV_per_atom": 0, "band_gap_eV": 0.34, "band_gap_with_spin_orbit_eV": 0.21, "magnetic_order": "ferromagnetic", "kind_of_order_is_decided_in_this_method": false}, "notes_on_the_results": {"notes": ["Both edges belong to the majority spin.", "The remaining notes are on the crystal's structure and ground state.", "The magnetic order is undecided, since the states that were compared may fill their orbitals differently."]}, "run_times": {"this_property": ["HSE06 single point with band energies (12 atoms, 24 k-points, bands at 3 k-points, spin-polarised): 8.9 min on 16 vCPUs (AMD EPYC).", "PBEsol+U single point, 2 runs (12 atoms, 10 k-points, spin-polarised): 14 to 38 s each on 4 vCPUs (AMD EPYC).", "PBEsol+U search for the lowest filling of the orbitals (12 atoms, 10 k-points, spin-polarised, light settings): 5.6 min on 4 vCPUs (AMD EPYC).", "HSE06 single point with band energies, with its SCF unconverged, 2 runs (12 atoms, 24 k-points, bands at 3 k-points, spin-polarised): 3.2 to 4.4 min each on 16 vCPUs (AMD EPYC).", "Together these used 4.9 vCPU-hours."]}}